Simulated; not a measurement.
{"formula": "Cu5S2Cl2", "space_group": "C2/m", "property": "relaxed structure and formation energy", "method": {"name": "r²SCAN", "program": "dft", "known_error": "On compounds other than oxides and halides in our tests, it missed measured formation enthalpies by 0.06 eV per atom and volumes by 1.6% on average. Its competing phases and elements may have used any of our builds. Put on one zero, their energies agreed within 0.13 meV per atom in nine of ten, but about one magnetic run in fifty ended in another state."}, "notes": ["The hull is built from a list of measured and predicted phases of these elements, in the same method. Most of those were relaxed by a learned potential and then loosely by DFT, which in a few left the potential's cell as it was.", "In our tests the cohesive energies of 22 transition metals missed by 0.4 eV per atom on average, and a compound carries its elements' errors in proportion.", "The states at the Fermi level are averaged over about 0.1 eV.", "A label such as Cu1 counts that element's sites, in the structure's order.", "The formation energy is relative to fcc Cu, orthorhombic S₈ and Cl₂ molecules.", "r²SCAN binds monovalent Cu in halides too weakly against divalent Cu and the metal, by 0.3 to 0.5 eV for each Cu atom in our tests against measurement. So it makes the real CuCl, CuBr and CuI unstable, and halides with less Cu too stable."], "caution": "Some of these results are doubtful; see the notes after them.", "values": {"formation_energy_eV_per_atom": -0.41, "energy_above_hull_meV_per_atom": 8, "cohesive_energy_eV_per_atom": 3.52, "band_gap_eV": 0.0, "states_at_fermi_level_per_eV_per_atom": 0.41, "unenhanced_sommerfeld_coefficient_mJ_per_K2_per_mol_of_atoms": 0.96, "density_g_per_cm3": 4.89, "volume_Å3_per_atom": 17.08, "magnetic_order": "none", "dimensions_of_bonding": 3, "is_polar": false, "nearest_neighbours_Å": {"Cu–S": 2.21, "Cu–Cl": 2.31}, "neighbours": {"Cu1": "2 S at 2.21 Å (180° apart), 2 Cu at 2.58 Å and 4 Cl at 3.00 Å", "Cu2": "2 S at 2.27 and 2.54 Å, 2 Cl at 2.31 Å and 2 Cu at 2.50 and 2.58 Å [CuS₂Cl₂ tetrahedron, uneven bonds, angles 102 to 118°]", "Cu3": "3 S (2 at 2.25 and 1 at 2.45 Å), 2 Cu at 2.46 Å and 1 Cl at 2.63 Å [CuS₃Cl, with angles of 94, 98, 117 and 122°]", "S": "6 Cu at 2.21 to 2.54 Å", "Cl": "5 Cu (2 at 2.31, 1 at 2.63 and 2 at 3.00 Å, the nearest two 117° apart)"}, "lowest_mixture_of_other_formulas": [{"formula": "Cu3S2", "space_group": "P-42_1m", "share_of_atoms": 0.556, "formation_energy_eV_per_atom": -0.267, "structure_is_by_analogy": true}, {"formula": "Cu3Cl4", "space_group": "I-42m", "share_of_atoms": 0.389, "formation_energy_eV_per_atom": -0.693, "structure_is_from": "OQMD"}, {"formula": "Cu", "share_of_atoms": 0.056}], "energy_above_that_mixture_meV_per_atom": 8}, "structure": {"cell": {"a": 13.375, "b": 3.924, "c": 6.271, "beta": 110.91}, "sites": [["Cu", "2a", 0, 0, 0], ["Cu", "4i", 0.0797, 0, 0.4402], ["Cu", "4i", 0.3092, 0, 0.0325], ["S", "4i", 0.1154, 0, 0.8215], ["Cl", "4i", 0.3593, 0, 0.6641]], "relaxed_in": "r²SCAN", "before_relaxation": {"source": "a calculated one from the Alexandria database", "space_group": "C2/m", "cell": {"a": 13.223, "b": 3.883, "c": 6.791, "beta": 98.34}, "sites": [["Cu", "2a", 0, 0, 0], ["Cu", "4i", 0.1104, 0, 0.5211], ["Cu", "4i", 0.308, 0, 0.0152], ["S", "4i", 0.1322, 0, 0.8488], ["Cl", "4i", 0.3795, 0, 0.6479]]}}, "notes_on_the_results": {"notes": ["DFT reaches this structure both by itself and after a learned potential has taken the relaxation's first steps. No distortion of lower symmetry was looked for, except any that an order of spins or orbitals brings, so the crystal may be unstable against one.", "The crystal's relaxation moved far from the starting structure.", "Through its 2 S and 4 Cl, Cu1 shares faces with 2 Cu, edges with 6 Cu, and corners with 8 Cu (Cu–S/Cl–Cu 121 to 128°). Through its 2 S and 2 Cl, Cu2 shares a face with 1 Cu, an edge with 1 Cu, and corners with 13 Cu (Cu–S/Cl–Cu 109 to 173°). Through its 3 S and 1 Cl, Cu3 shares edges with 4 Cu, and corners with 11 Cu (Cu–S/Cl–Cu 109 to 173°).", "Another structure of this formula, one from Alexandria in space group C2/m too but with its atoms arranged differently, lies 9 meV per atom above the crystal.", "No lower state came from starting with parallel spins. The relaxation ended with a net 0.20 μB in its cell of 9 atoms, which counts as only a trace, so the final run had no spin."]}, "run_times": {"relaxation_and_ground_state": ["The learned potential PET-MAD, first guess at the structure, which DFT may not use (9 atoms): 13 s on 4 vCPUs (AMD EPYC).", "r²SCAN single point, 3 runs (9 atoms): from 15 s (225 k-points, light settings) to 18 s (60 k-points, spin-polarised) on 4 vCPUs (Intel Xeon), summing to 50 s.", "r²SCAN single point, 3 runs (9 atoms): from 4 s (225 k-points, spin-polarised, light settings) to 7 s (640 k-points) on 16 vCPUs, summing to 17 s.", "r²SCAN relaxation, 3 runs (9 atoms): from 10 s (270 k-points, 3 steps) to 43 s (240 k-points, 16 steps) on 16 vCPUs (Intel Xeon), summing to 72 s.", "r²SCAN relaxation (9 atoms, 80 k-points, 5 steps): 25 s on 4 vCPUs (Intel Xeon).", "r²SCAN single point with band energies (9 atoms, 300 k-points, bands at 414 k-points): 9 s on 16 vCPUs (AMD EPYC).", "Together these used 32 vCPU-minutes."]}}